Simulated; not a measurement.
{"formula": "ScPd3Si2", "space_group": "C2/m", "property": "Bader charges", "method": {"name": "r²SCAN, with Bader's analysis of the density", "program": "our DFT code", "known_error": "In our tests on over 100 crystals, our DFT code's and VASP's mean charges of an element differed by 0.01 e in the median, and by about 0.3 e at most, in perchlorates, where our DFT code's match a calculation with all the electrons."}, "notes": ["Sites are numbered by element in the order of the structure's list, and are given only where an element's atoms differ by 0.05 e or more.", "A Bader charge is not an oxidation state: in a salt it's usually smaller, and in an alloy it also counts how the atoms share the space.", "Our own script averages the atoms' charges, and gives any maximum of the density on a bond between two like atoms of a non-metal or metalloid to those atoms.", "Electrons between the atoms, as in an electride, count as an atom's unless the density has a maximum there."], "values": {"mean_charges_e": {"Sc": 1.67, "Pd": -0.82, "Si": 0.4}, "charges_of_unlike_sites_e": {"Pd1": -0.76, "Pd2": -0.81, "Pd3": -0.84, "Pd4": -0.92, "Pd5": -0.74, "Si1": 0.46, "Si2": 0.45, "Si3": 0.28}, "mean_basin_volumes_Å3": {"Sc": 11.6, "Pd": 18.5, "Si": 13.9}}, "structure": {"cell": {"a": 16.142, "b": 3.867, "c": 9.635, "beta": 108.63}, "sites": [["Sc", "2a", 0, 0, 0], ["Sc", "4i", 0.1507, 0, 0.6889], ["Pd", "2d", 0, 0.5, 0.5], ["Pd", "4i", 0.0373, 0, 0.324], ["Pd", "4i", 0.2201, 0, 0.389], ["Pd", "4i", 0.3188, 0, 0.0393], ["Pd", "4i", 0.3847, 0, 0.8102], ["Si", "4i", 0.1978, 0, 0.1316], ["Si", "4i", 0.3632, 0, 0.5476], ["Si", "4i", 0.4574, 0, 0.2165]], "relaxed_in": "r²SCAN", "starting_structure": "a calculated one from the Alexandria database"}, "ground_state": {"method": "r²SCAN", "program": "our DFT code", "energy_above_hull_meV_per_atom": 48, "magnetic_order": "none"}, "run_times": {"this_property": ["Our DFT code, r²SCAN single point with Bader charges (18 atoms, 375 k-points): 27 s on 16 vCPUs (Intel Xeon)."]}}